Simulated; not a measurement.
{"formula": "(C6H6O2)(C10H2N4)", "space_group": "P-1", "property": "electric field gradients and quadrupole couplings", "method": {"name": "r²SCAN+rVV10", "program": "dft", "known_error": "In our tests on 74 crystals, 83 quadrupole couplings of various elements lay typically 10% from the measured ones, and within 25% four times in five, though small ones can be far off."}, "notes": ["The gradients are for atoms at rest. Vzz is the tensor's principal value of largest size. A coupling is the size of eQVzz/h, for the isotope's tabulated quadrupole moment Q (Stone, IAEA, INDC(NDS)-0833, 2021). A site's number counts its element's sites in the structure's order.", "Our tests had no ²H, and no ¹⁴N in a molecule. Where water or a CH₃, NH₃ or NH₄ group turns, a measured coupling is an average, and can be far smaller."], "caution": "The crystal's structure or ground state is in some doubt; see the notes after the results.", "structure": {"cell": {"a": 6.331, "b": 7.108, "c": 8.196, "alpha": 109.95, "beta": 110.5, "gamma": 91.74}, "sites": [["C", "2i", 0.0264, 0.0868, 0.187], ["C", "2i", 0.1091, 0.4867, 0.8758], ["C", "2i", 0.1075, 0.6319, 0.1862], ["C", "2i", 0.1712, 0.0525, 0.9451], ["C", "2i", 0.1971, 0.1385, 0.1327], ["C", "2i", 0.2169, 0.4717, 0.7472], ["C", "2i", 0.216, 0.6179, 0.0623], ["C", "2i", 0.2114, 0.7685, 0.3762], ["H", "2i", 0.0482, 0.1534, 0.3334], ["H", "2i", 0.3136, 0.0251, 0.7666], ["H", "2i", 0.3502, 0.2459, 0.2353], ["H", "2i", 0.3802, 0.7101, 0.1085], ["O", "2i", 0.3367, 0.1133, 0.8953], ["N", "2i", 0.287, 0.8803, 0.5307], ["N", "2i", 0.3025, 0.4562, 0.6406]], "relaxed_in": "r²SCAN+rVV10", "starting_structure": "a measured one from the Crystallography Open Database"}, "values": {"sites": {"C1": {"Vzz_1e21_V_per_m2": 2.28, "asymmetry": 0.19}, "C2": {"Vzz_1e21_V_per_m2": -1.84, "asymmetry": 0.48}, "C3": {"Vzz_1e21_V_per_m2": -1.83, "asymmetry": 0.36}, "C4": {"Vzz_1e21_V_per_m2": -3.38, "asymmetry": 0.18}, "C5": {"Vzz_1e21_V_per_m2": 2.27, "asymmetry": 0.13}, "C6": {"Vzz_1e21_V_per_m2": -3.28, "asymmetry": 0.03}, "C7": {"Vzz_1e21_V_per_m2": 3.4, "asymmetry": 0.39}, "C8": {"Vzz_1e21_V_per_m2": -3.46, "asymmetry": 0.07}, "H1": {"Vzz_1e21_V_per_m2": 2.85, "asymmetry": 0.07, "isotope": "2H", "quadrupole_coupling_size_MHz": 0.197, "highest_NQR_line_MHz": 0.151}, "H2": {"Vzz_1e21_V_per_m2": 3.34, "asymmetry": 0.16, "isotope": "2H", "quadrupole_coupling_size_MHz": 0.231, "highest_NQR_line_MHz": 0.182}, "H3": {"Vzz_1e21_V_per_m2": 2.83, "asymmetry": 0.06, "isotope": "2H", "quadrupole_coupling_size_MHz": 0.196, "highest_NQR_line_MHz": 0.15}, "H4": {"Vzz_1e21_V_per_m2": 2.76, "asymmetry": 0.07, "isotope": "2H", "quadrupole_coupling_size_MHz": 0.191, "highest_NQR_line_MHz": 0.146}, "O": {"Vzz_1e21_V_per_m2": 14.9, "asymmetry": 0.75, "isotope": "17O", "quadrupole_coupling_size_MHz": 9.21, "highest_NQR_line_MHz": 2.54}, "N1": {"Vzz_1e21_V_per_m2": -7.48, "asymmetry": 0.12, "Vzz_axis": "towards a neighbouring C", "isotope": "14N", "quadrupole_coupling_size_MHz": 3.7, "highest_NQR_line_MHz": 2.89}, "N2": {"Vzz_1e21_V_per_m2": -8.56, "asymmetry": 0.09, "Vzz_axis": "towards a neighbouring C", "isotope": "14N", "quadrupole_coupling_size_MHz": 4.23, "highest_NQR_line_MHz": 3.27}}}, "ground_state": {"method": "r²SCAN+rVV10", "program": "dft", "energy_above_hull_meV_per_atom": 347, "magnetic_order": "none"}, "notes_on_the_results": {"notes": ["By Löwdin's projections, N1's p orbital along the axis of Vzz holds 1.47 electrons, and the two across it 1.11 each on average; N2's p orbital along the axis of Vzz holds 1.49 electrons, and the two across it 1.08 each on average. These counts move charge from anions to cations, so they compare only between sites with like neighbours, and to about 0.03 electron. In our tests such counts followed large changes of a gradient, but not always those of about 10%.", "The remaining notes are on the crystal's structure and ground state.", "In our tests on crystals of molecules, so narrow a gap in r²SCAN+rVV10 was typically 25 to 40% narrower than HSE06's, which may itself be too narrow."]}, "run_times": {"this_property": ["r²SCAN+rVV10 single point with electric field gradients (30 atoms, 150 k-points): 15 s on 16 vCPUs (AMD EPYC).", "r²SCAN+rVV10 single point (30 atoms, 150 k-points): 31 s on 16 vCPUs (AMD EPYC).", "Together these used 12 vCPU-minutes."]}}